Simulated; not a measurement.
{"formula": "Ta3N5", "space_group": "Cmcm", "property": "a dopant's or impurity's charge states, levels and formation energy", "of": {"defect": "As on Ta's site", "site": ["Ta", "8f", 0, 0.1334, 0.56]}, "series": ["Guests on Ta's site in Ta3N5 (Cmcm)", "As on Ta's site in different crystals"], "results": {"r²SCAN": {"method": {"name": "r²SCAN supercell at one k-point, searched from several starting structures in PBEsol, corrected for its size, and set against HSE06's band edges, with the energies of the states that are stable or nearly so from a larger supercell of 160 atoms", "program": "VASP 6.6.1 for the supercells and the alignment of the band edges, and our DFT code for the host's permittivities, gap in HSE06 and competing phases, with our own scripts for the search, the relaxations and the size correction", "known_error": "As it's run here, against 16 measured levels of s and p elements on a site (12 in Si or Ge), this method was 0.09 eV off on average, or 7% of the gap (34% at worst), where guessing mid-gap is 31% off. That passed our mark. It gave no value for 2 more. The tests of the method as it's run here weren't blind: the calculation, and our rules for which values count, were refined after results on those cases had been seen, though nothing was fitted to them. Formation energies were checked only for 8 interstitial 3d metals in Si, and were 0.43 eV (16%) from measured ones on average, and mostly too low.", "formation_energies": "They are VASP's, all raised by 0.13 eV, which is our DFT code's difference from it on single points at a charge of 0, each with its own elements. That is because VASP's PAW files here are lighter."}, "values": {"host_band_gap_in_HSE06_eV": 2.27, "stable_charges": [4, 0, -2], "further_charges_may_be_stable": true, "transition_levels": [{"charges": "+4/0", "above_valence_band_eV": 0.68}, {"charges": "0/-2", "above_valence_band_eV": 1.79, "below_conduction_band_eV": 0.48}], "formation_energy_with_fermi_level_at_valence_band_top_eV": {"+4": 1.49, "+3": 2.24, "+2": 3.62, "0": 4.22, "-1": 6.12, "-2": 7.8}, "formation_energy_with_fermi_level_in_mid_gap_eV": 4.22, "growth_for_these_energies": {"chemical_potentials_from_elements_at_0_K_eV": {"As": 0.0, "Ta": -1.74}, "in_equilibrium_with": ["elemental As", "solid Ta₃N₄ (structure from our own calculations)"]}}, "bader_charges": {"method": "Bader's partition of r²SCAN's density in our DFT code, on VASP's structures and spins, in units of e. They are usually much smaller than formal charges.", "by_the_cell's_charge": {"+4": {"guest": 2.35, "atom_that_it_replaces": 2.69, "nearest_neighbours": [{"element": "N", "count": 4, "mean_charge": -1.32, "in_the_perfect_crystal": -1.64}]}, "0": {"guest": 2.25, "atom_that_it_replaces": 2.69, "nearest_neighbours": [{"element": "N", "count": 5, "mean_charge": -1.55, "in_the_perfect_crystal": -1.62}]}, "−2": {"guest": 1.63, "atom_that_it_replaces": 2.69, "nearest_neighbours": [{"element": "N", "count": 4, "mean_charge": -1.55, "in_the_perfect_crystal": -1.61}]}}}, "second_code": {"method": "Our DFT code repeated the stable states in r²SCAN as single points on VASP's structures and spins, with its own PAW files and its own energies of the elements. It then searched each for a lower electronic state, with the spin free and the atoms held. The structures, the band edges, any change in a larger supercell and any hydrogen-like estimate are taken from the first calculation, so those aren't checked.", "levels_above_valence_band": {"(0/−2)": {"VASP_eV": 1.79, "dft_eV": 1.77, "difference_as_percent_of_the_gap": -0.9}}, "formation_energy_from_the_elements_in_mid_gap": {"VASP_eV": 5.83, "dft_eV": 5.96, "difference_as_percent": 2.2}, "search_by_charge": {"+4": "It found no state more than 0.05 eV lower.", "0": "It found no state more than 0.05 eV lower.", "−2": "It found no state more than 0.05 eV lower."}}, "g0w0": {"method": "Our DFT code ran G₀W₀ from r²SCAN, without spin–orbit coupling, on the host's own cell, with a k-mesh of 4×4×2, and on the defect's closed shells, with the supercell's 80 sites and one k-point. A closed shell's quasiparticle gives the level with the atoms held, and our own code corrects that for the cell's size, taking its charge as a point. VASP's energy of the relaxation that follows is added where an electron leaves, and subtracted where one arrives. A level that takes several electrons at once is the mean of its steps. These levels weren't converged in the cell's size or checked against measurements, and a d or f level can depend strongly on the functional from which G₀W₀ starts.", "host's_gap_eV": 2.08, "levels": {"(0/−2)": {"r²SCAN's_level_as_percent_of_HSE06's_gap": 79, "G₀W₀'s_level_above_its_valence_band_eV": 1.69, "as_percent_of_its_gap": 81, "steps": [{"from_charge": 0, "to_charge": -1, "G₀W₀'s_level_with_the_atoms_held_eV": 2.26, "r²SCAN's_relaxation_energy_eV": 0.41, "change_in_a_larger_supercell_eV": 0.01}, {"from_charge": -2, "to_charge": -1, "G₀W₀'s_level_with_the_atoms_held_eV": 1.02, "r²SCAN's_relaxation_energy_eV": 0.46, "change_in_a_larger_supercell_eV": 0.04}]}}}}, "HSE06": {"method": {"name": "HSE06 supercell at one k-point, with the atoms relaxed from where r²SCAN left them after a search in PBEsol, and corrected for its size, with r²SCAN's changes of energy in a larger supercell of 160 atoms", "program": "Our DFT code, after the semilocal runs in VASP 6.6.1, with our own scripts for the search, the relaxations and the size correction", "known_error": "As it's run here, against 18 measured levels of s and p elements on a site (13 in Si or Ge), this method was 0.08 eV off on average, or 9% of the gap (36% at worst), and mostly too high, where guessing mid-gap is 32% off. That passed our mark. The tests of the method as it's run here weren't blind: the calculation, and our rules for which values count, were refined after results on those cases had been seen, though nothing was fitted to them."}, "values": {"host_band_gap_eV": 2.27, "stable_charges": null, "transition_levels": [{"charges": "+4/+3", "above_valence_band_eV": 0.74, "below_conduction_band_eV": 1.53}, {"charges": "+3/0", "above_valence_band_eV": null, "below_conduction_band_eV": null}, {"charges": "0/-2", "above_valence_band_eV": null, "below_conduction_band_eV": null}]}}, "DD-RSH-CAM": {"method": {"name": "DD-RSH-CAM supercell at one k-point, with the atoms relaxed from where r²SCAN left them after a search in PBEsol, and corrected for its size, with r²SCAN's changes of energy in a larger supercell of 160 atoms", "program": "Our DFT code, after the semilocal runs in VASP 6.6.1, with our own scripts for the search, the relaxations and the size correction", "known_error": "As it's run here, against 16 measured levels of s and p elements on a site (13 in Si or Ge), this method was 0.10 eV off on average, or 10% of the gap (42% at worst), and mostly too high, where guessing mid-gap is 31% off. That passed our mark. It gave no value for 2 more. The tests of the method as it's run here weren't blind: the calculation, and our rules for which values count, were refined after results on those cases had been seen, though nothing was fitted to them."}, "values": {"host_band_gap_eV": 2.31, "stable_charges": null, "transition_levels": [{"charges": "+4/+3", "above_valence_band_eV": 0.73}, {"charges": "+3/0", "above_valence_band_eV": null, "below_conduction_band_eV": null}, {"charges": "0/-2", "above_valence_band_eV": null, "below_conduction_band_eV": null}]}}}, "formation_energy_from_the_elements_in_mid_gap": {"about": "The guest comes from its element at 0 K, and any atom that it replaces returns to its own, so no compound limits their chemical potentials. The Fermi level is in the middle of HSE06's gap, and each method has its own lowest charge there. The elements have r²SCAN's structures and magnetic orders in each method, but for weak moments and moves worth under 0.05 eV, and any change that r²SCAN found in a larger supercell is added in each. Unless it's noted otherwise, the r²SCAN and rev-vdW-DF2 values are VASP's, shifted by our DFT code's difference from it on single points in r²SCAN. The HSE06 value comes from the same code and supercells as its levels, with no dispersion forces. The rev-vdW-DF2 value comes from single points in VASP on r²SCAN's structures and spins, at each charge within 0.5 eV of the lowest in r²SCAN. HSE06's and rev-vdW-DF2's formation energies haven't been checked against measurements.", "r²SCAN": {"program": "VASP, shifted towards our DFT code", "charge": 0, "energy_eV": 5.96}, "HSE06": {"no_value": "It isn't settled in this method."}, "rev-vdW-DF2": {"program": "VASP, shifted towards our DFT code", "charge": 0, "energy_eV": 5.51}, "agreement": {"on_the_sign": "they agree", "spread_eV": 0.45, "spread_as_percent_of_the_mean_size": 8}}, "explaining_quantities": {"about": "These are for the first supercell, and the charges that came out stable, except those whose energy is only an estimate. Each functional relaxes from the last one's structure, and stops once it's predicted to gain under 8 meV more (16 in r²SCAN, after its first step), so distances may be a few hundredths of an Å off its own minimum, or still the last one's. One k-point can split bonds that should be equal, by as much as 6% for a soft centre in a narrow gap, and so a splitting of that size doesn't show a real distortion. A guest's move off its site may be false too. Orbitals are Kohn–Sham ones at the supercell's one k-point, which misses the band edges, and count from that functional's own valence-band top with no correction for the cell's charge, so they aren't transition levels. The nearest atoms needn't all be bonded.", "host_band_edges_on_r²SCAN's_structure_with_the_mean_potentials_aligned": {"r²SCAN": {"valence_band_top_eV": 0.0}, "HSE06": {"valence_band_top_eV": -0.42, "conduction_band_bottom_eV": 1.85}}, "host_static_permittivity_in_r²SCAN_principal_values": [33.6, 38.1, 57.0], "r²SCAN": {"moments_and_shares": "within VASP's atomic spheres", "nearest_atoms_of_the_replaced_atom_Å": {"N": [1.95, 2.03, 2.04, 2.04, 2.23, 2.26]}, "by_charge": {"+4": {"nearest_atoms_Å": {"N": [1.74, 1.77, 1.8, 1.85, 2.58, 2.64]}, "guest_off_its_site_Å": 0.74, "largest_move_of_a_host_atom_Å": 1.63, "the_cell's_moment_μB": 0, "highest_filled_orbital": {"eV": -0.1, "percent_on_the_guest": 3}, "lowest_empty_orbital": {"eV": 1.96, "percent_on_the_guest": 0}}, "0": {"nearest_atoms_Å": {"N": [1.8, 1.9, 1.93, 1.93, 2.14, 2.63]}, "guest_off_its_site_Å": 0.17, "largest_move_of_a_host_atom_Å": 0.21, "the_cell's_moment_μB": 0, "highest_filled_orbital": {"eV": -0.22, "percent_on_the_guest": 0}, "lowest_empty_orbital": {"eV": 1.7, "percent_on_the_guest": 14}}, "-2": {"nearest_atoms_Å": {"N": [1.88, 1.98, 2.09, 2.17, 2.42, 2.47]}, "guest_off_its_site_Å": 0.14, "largest_move_of_a_host_atom_Å": 0.12, "the_cell's_moment_μB": 0, "highest_filled_orbital": {"eV": 0.83, "percent_on_the_guest": 20}, "lowest_empty_orbital": {"eV": 2.13, "percent_on_the_guest": 0}}}}, "HSE06": {"moments_and_shares": "Hirshfeld's and Voronoi's, in our DFT code", "nearest_atoms_of_the_replaced_atom_Å": {"N": [1.95, 2.03, 2.04, 2.04, 2.23, 2.25]}, "by_charge": {"+4": {"is_settled": false, "nearest_atoms_Å": {"N": [1.73, 1.76, 1.79, 1.83, 2.57, 2.63]}, "guest_off_its_site_Å": 0.73, "largest_move_of_a_host_atom_Å": 1.66, "the_cell's_moment_μB": 0, "highest_filled_orbital": {"eV": -0.06, "percent_on_the_guest": 2}, "lowest_empty_orbital": {"eV": 2.69, "percent_on_the_guest": 0}}, "+3": {"is_settled": false, "nearest_atoms_Å": {"N": [1.8, 1.82, 1.83, 1.92, 1.92, 2.6]}, "guest_off_its_site_Å": 0.55, "largest_move_of_a_host_atom_Å": 1.41, "the_cell's_moment_μB": 1, "moment_on_the_guest_μB": 0.02, "highest_filled_orbital": {"eV": 0.27, "percent_on_the_guest": 0}, "lowest_empty_orbital": {"eV": 2.44, "percent_on_the_guest": 1}}, "0": {"is_settled": false, "nearest_atoms_Å": {"N": [1.8, 1.89, 1.92, 1.93, 2.14, 2.65]}, "guest_off_its_site_Å": 0.18, "largest_move_of_a_host_atom_Å": 0.21, "the_cell's_moment_μB": 0, "highest_filled_orbital": {"eV": -0.22, "percent_on_the_guest": 0}, "lowest_empty_orbital": {"eV": 2.48, "percent_on_the_guest": 11}}, "-2": {"is_settled": false, "nearest_atoms_Å": {"N": [1.88, 1.95, 2.12, 2.23, 2.49, 2.49]}, "guest_off_its_site_Å": 0.18, "largest_move_of_a_host_atom_Å": 0.15, "the_cell's_moment_μB": 0, "highest_filled_orbital": {"eV": 0.91, "percent_on_the_guest": 18}, "lowest_empty_orbital": {"eV": 2.86, "percent_on_the_guest": 0}}}}, "DD-RSH-CAM": {"moments_and_shares": "Hirshfeld's and Voronoi's, in our DFT code", "nearest_atoms_of_the_replaced_atom_Å": {"N": [1.95, 2.03, 2.04, 2.04, 2.23, 2.25]}, "by_charge": {"+4": {"is_settled": false, "nearest_atoms_Å": {"N": [1.73, 1.76, 1.78, 1.83, 2.57, 2.63]}, "guest_off_its_site_Å": 0.73, "largest_move_of_a_host_atom_Å": 1.67, "the_cell's_moment_μB": 0, "highest_filled_orbital": {"eV": -0.02, "percent_on_the_guest": 2}, "lowest_empty_orbital": {"eV": 2.73, "percent_on_the_guest": 0}}, "+3": {"is_settled": false, "nearest_atoms_Å": {"N": [1.8, 1.82, 1.82, 1.92, 1.92, 2.6]}, "guest_off_its_site_Å": 0.55, "largest_move_of_a_host_atom_Å": 1.41, "the_cell's_moment_μB": 1, "moment_on_the_guest_μB": 0.02, "highest_filled_orbital": {"eV": 0.26, "percent_on_the_guest": 0}, "lowest_empty_orbital": {"eV": 2.53, "percent_on_the_guest": 1}}, "0": {"is_settled": false, "nearest_atoms_Å": {"N": [1.79, 1.89, 1.92, 1.93, 2.14, 2.64]}, "guest_off_its_site_Å": 0.18, "largest_move_of_a_host_atom_Å": 0.21, "the_cell's_moment_μB": 0, "highest_filled_orbital": {"eV": -0.22, "percent_on_the_guest": 0}, "lowest_empty_orbital": {"eV": 2.54, "percent_on_the_guest": 11}}, "-2": {"is_settled": false, "nearest_atoms_Å": {"N": [1.87, 1.95, 2.12, 2.22, 2.48, 2.48]}, "guest_off_its_site_Å": 0.18, "largest_move_of_a_host_atom_Å": 0.14, "the_cell's_moment_μB": 0, "highest_filled_orbital": {"eV": 0.95, "percent_on_the_guest": 18}, "lowest_empty_orbital": {"eV": 2.89, "percent_on_the_guest": 0}}}}}, "structure": {"host": {"relaxed_in": "r²SCAN", "relaxed_by": "our DFT code", "cell": {"a": 3.872, "b": 10.262, "c": 10.298}, "sites": [["Ta", "4c", 0, 0.1966, 0.25], ["Ta", "8f", 0, 0.1334, 0.56], ["N", "4c", 0, 0.763, 0.25], ["N", "8f", 0, 0.047, 0.1187], ["N", "8f", 0, 0.3079, 0.0741]], "starting_structure": "a measured one from the Crystallography Open Database"}, "defect_in_r²SCAN": {"supercell_vectors_Å": [[0.0, -10.262, 0.0], [0.0, 0.0, 10.298], [-9.681, -5.131, 0.0]], "the_16_nearest_atoms_from_the_guest_by_charge_Å": {"+4": [["N", -0.23, -1.72, -0.01], ["N", 1.57, 0.69, -0.42], ["N", -0.43, 1.17, 1.3], ["N", -1.05, 0.45, -1.46], ["N", -0.75, -0.6, -2.4], ["N", -0.47, 1.71, -1.95], ["Ta", 1.68, 1.98, 1.4], ["N", -0.39, -1.68, 2.68], ["Ta", -0.41, -2.55, -1.9], ["Ta", -0.38, 0.15, 3.33], ["Ta", -2.33, 2.07, 1.45], ["Ta", 1.54, 2.48, -1.85], ["Ta", -0.35, -3.24, 1.37], ["N", 1.55, 0.75, 3.1], ["Ta", 3.55, 0.1, -0.62], ["N", 1.45, 3.41, -0.03]], "0": [["N", 0.0, -1.73, 0.52], ["N", 0.0, -0.66, -1.78], ["N", -1.8, 0.7, 0.01], ["N", 1.8, 0.7, 0.01], ["N", 0.0, 1.1, 1.83], ["N", 0.0, 2.07, -1.62], ["Ta", 0.01, -2.62, -1.38], ["Ta", -1.9, 1.88, 1.86], ["Ta", 1.92, 1.88, 1.85], ["Ta", -0.01, 0.79, -3.27], ["Ta", -1.89, 2.53, -1.35], ["Ta", 1.9, 2.53, -1.36], ["N", 0.01, -1.72, 3.22], ["Ta", 0.01, -3.22, 1.85], ["Ta", -3.81, 0.12, -0.13], ["Ta", 3.81, 0.12, -0.12]], "-2": [["N", 0.01, -1.79, 0.58], ["N", -0.01, -0.74, -1.84], ["N", 1.94, 0.76, 0.16], ["N", -2.02, 0.79, 0.15], ["N", -0.03, 1.27, 2.06], ["N", -0.03, 2.0, -1.44], ["Ta", -0.02, -2.58, -1.25], ["Ta", -0.04, 0.8, -3.18], ["Ta", 1.91, 1.86, 1.94], ["Ta", -1.95, 1.86, 1.94], ["Ta", 1.89, 2.49, -1.21], ["Ta", -1.95, 2.49, -1.2], ["N", -0.03, -1.7, 3.31], ["Ta", -0.02, -3.23, 1.95], ["Ta", 3.85, 0.15, 0.0], ["Ta", -3.9, 0.16, 0.01]]}}}, "notes": {"on all the methods": ["Charges from +4 to −2 were calculated, in a supercell of 80 atoms whose images lie 10.3 Å apart. There, at one mean-value k-point, away from Γ, VASP relaxed 128 defect structures with PBEsol, and then, with r²SCAN, the best at each charge that the defect held. A relaxation stops, often at its first step in the second functional, once it is predicted to gain under 4 meV more in the first or 8 meV in the second (16 after its first step), and that gain is counted. One that runs out of steps may have up to 50 meV left. The size correction (after Kumagai and Oba) uses a static permittivity of 34 to 57 by axis. Of the structures in PBEsol, 36 began from random distortions on the reported site, at charges of +4, +3, 0, −1 and −2, and 16 of these came to no usable end. Where PBEsol left other forms near the best there, the lowest few were relaxed in r²SCAN too. Last, six in PBEsol began from the best structure of a nearby charge. That stage found no clearly lower state that is counted. Since the first supercell's size can decide between close structures, one more of them, at a charge of +4, was relaxed in r²SCAN in a larger one too. No clearly lower state came of that. Each of two sites of Ta had its own search through the charges. The numbers here are for the site Ta2, on which the defect costs least in r²SCAN, to within 0.1 eV, in mid-gap.", "The levels on the other site are only for information, and are from r²SCAN's energies in the first supercell, counted from HSE06's valence-band top. On Ta1 it costs 0.52 eV more in mid-gap, and has (+4/0) unsettled at 0.76 eV; (0/−2) at 1.47 eV. So a lower state on another site may have been missed.", "An electron that might trap itself beside it wasn't sought.", "This As has no valence electron left to give once the defect's charge is 0, so at +4 the further holes are on the host's atoms.", "Only the nearest neighbours are listed, so longer bonds may be left out.", "An element's sites are numbered in the order in which the structure lists them.", "Every value leaves out spin–orbit coupling, which in r²SCAN hardly changes the host's gap.", "The host was relaxed with its symmetry kept. On a coarser k-mesh that both codes took, VASP's gap with the supercell's PAW files differs from our DFT code's in HSE06 by −0.074 eV (−3.2%), and in DD-RSH-CAM by −0.147 eV (−6.4%). The conduction-band bottom is set by our DFT code's gap, so depths below it from VASP's cells would change by as much against VASP's own.", "DD-RSH-CAM's share of exact exchange comes from the electronic permittivity in r²SCAN, and wasn't made self-consistent. Fitted to the screening in the random-phase approximation on r²SCAN's bands, its inverse range is 1.43 Å⁻¹.", "The search can still miss a lower structure. In 91 settled defects of a random sample, twelve further random starting structures at each charge that they held lowered the least energy at some Fermi level by over 0.1 eV in 11, in r²SCAN's first supercell. The median of those falls was 0.4 eV (17% of the gap), and the largest 1.9 eV. Counting unstable charges too, 27 of 424 states fell by over 0.1 eV. This record's values include no such further random structures.", "To scale any error here, 0.1 eV is 4.4% of this crystal's gap in HSE06. The tests and other runs of ours that the methods' notes cite mostly used earlier builds of the programs."], "on r²SCAN": ["Unless it is said below, a deep level stays put while those edges move, so its depth changes by that edge's shift.", "With r²SCAN, VASP also relaxed the states that are stable or nearly so in a larger supercell, of 160 atoms whose images lie 12.9 Å apart, and corrected them likewise. That changed their energies by +0.10 eV at +4, −0.02 eV at +3, 0.00 eV at +2, +0.02 eV at +1, +0.01 eV at 0, +0.02 eV at −1 and +0.05 eV at −2. The results include those changes, while the structures and the relaxation that follows a capture are the first cell's. Any other charge takes the change of the nearest one that was repeated. Counting from the valence-band top, the first cell alone gave (+4/0) unsettled at 0.70 eV; (0/−2) at 1.77 eV.", "The level (+4/0) is where those two charges cross, but the charge +1 may be stable between them, since its electron might trap itself in so polar a crystal, and no distortion that would trap it was calculated. The charge of 0 may not be stable at all, since the state at a charge of +1 may lie lower. The level (0/−2) takes more than one electron at once (negative U), and there the charge −1 lies 0.11 eV higher.", "At a charge of 0, it has 5 N at 1.80 to 2.14 Å, where Ta had 6 N at 1.95 to 2.26 Å (of which 1 N is now 2.63 Å away). At a charge of −2, it has 5 N at 1.88 to 2.42 Å, where Ta had 6 N at 1.95 to 2.26 Å (of which 1 N is now 2.47 Å away). At a charge of +4, it has 4 N at 1.74 to 1.85 Å, where Ta had 6 N at 1.95 to 2.26 Å (of which 2 N are now 2.58 to 2.64 Å away), and lies 0.7 Å off the site, and one N atom has moved 1.6 Å off its site, and two N have formed a bond of 1.44 Å.", "At a charge of +2 it or the atoms near it can rearrange, but the best such structure that was found misses being stable by 0.77 eV where it comes nearest: it has 5 N at 1.79 to 1.93 Å, where Ta had 6 N at 1.95 to 2.26 Å (of which 1 N is now 2.58 Å away), and lies 0.5 Å off the site, and one N atom has moved 1.3 Å off its site, and two N have formed a bond of 1.45 Å.", "By these energies the crystal can't form from N₂ at 1000 K and 1 bar (−1.03 eV for N), so the growth that needs the least of that gas is taken, whether or not it is the best.", "At a charge of +4 the defect can capture an electron from the conduction-band bottom, which frees 1.52 eV. Its luminescence isn't settled, since with the atoms held the charge of +3 didn't stay on the defect, so these numbers are only for information. The atoms then rearrange, by 14.3 amu^½ Å in mass-weighted distance, and give 1.40 eV to phonons, so the emission peaks at 0.13 eV. Of that relaxation, 0.12 eV is the correction for the cell's size, mostly for the ions' polarisation beyond it. The motion and its forces are only those within the cell. An atom moves by 1.5 Å or more, even to the nearest copy of the final structure. That makes the band 0.29 eV wide at half its height in the cold, and 0.64 eV at 300 K. The two states' parabolas cross 0.00 eV up, which is the classical barrier to capture without light. Any error in HSE06's gap passes into these energies. This capture is at the level (+4/+3), 0.75 eV above the valence-band top and 1.52 eV below the conduction-band bottom. That isn't among the levels above, since the state at a charge of +3 misses being stable by 0.07 eV where it comes nearest. In that state, with one unpaired electron and 78% of the atoms' spin on two N, it has 5 N at 1.81 to 1.92 Å, where Ta had 6 N at 1.95 to 2.26 Å (of which 1 N is now 2.61 Å away), and lies 0.5 Å off the site, and one N atom has moved 1.4 Å off its site, and two N have formed a bond of 1.35 Å.", "These further numbers aren't settled. By r²SCAN's own states, at +4, +3, +2, +1, 0, −1 and −2, (+4/0) lies 0.68 eV above the valence-band top, and (+2/+1) lies 0.28 eV inside the conduction band. A carrier in a wide orbital is counted from its band edge there, and moves with it from r²SCAN to HSE06. The energy of so spread an electron depends on the cell. At its one k-point, the perfect crystal's lowest empty level lies 0.52 eV above the conduction-band bottom.", "The chemical potentials rest on energies at 0 K in r²SCAN, by our DFT code, of the elements, the host and any competing phases, each relaxed within its symmetry and searched for lower magnetic states in small cells. Those phases were picked from lists of known and predicted crystals by earlier calculations and learned potentials' estimates, so one may have been missed. Unmeasured cells that seem to be only the host with a little of the guest weren't counted.", "The potentials depend on a compound of which our lists have no measured structure. If it isn't really so stable, the defect would usually cost less."], "on HSE06": ["Our DFT code then relaxed the perfect cell and seven of the defect's structures in HSE06, on the same lattice. The perfect cell's atoms moved by up to 0.01 Å, which gained 0.03 eV, and the defect's structures were given the same moves beforehand. The valence-band top and the gap of 2.27 eV are HSE06's by our DFT code for the crystal's own cell, whose atoms were relaxed likewise, but on a k-mesh and with its symmetry kept. That hardly changed the gap.", "At each structure's end our DFT code searched for a lower electronic state, with the net spin free. The atoms were held in that search, so it can miss a state that is lower only once they have moved. For the states that count it found none more than 0.03 eV lower.", "With r²SCAN, VASP also relaxed the states that are stable or nearly so in a larger supercell, of 160 atoms whose images lie 12.9 Å apart, and corrected them likewise. That changed their energies by +0.10 eV at +4, −0.02 eV at +3, 0.00 eV at +2, +0.02 eV at +1, +0.01 eV at 0, +0.02 eV at −1 and +0.05 eV at −2. HSE06 wasn't run in that cell, and its energies at those charges are given the same changes. Any other charge takes the change of the nearest one that was repeated.", "As the Fermi level rises through the gap, the defect's charge seems to go from +4 to +3, then 0, then −2. (+4/+3) lies 0.74 eV above the valence-band top and 1.53 eV below the conduction-band bottom. (+3/0) isn't settled: at a charge of +1, its electron might trap itself in so polar a crystal, and no distortion that would trap it was calculated. The charge of 0 may not be stable at all, since the state at a charge of +1 may lie lower. (0/−2) isn't settled, and came out 1.82 eV above the valence-band top and 0.45 eV below the conduction-band bottom. It takes more than one electron at once (negative U), and there the charge −1 lies 0.17 eV higher.", "Counting from the valence-band top, the study from r²SCAN's energies, in the same gap, has (+4/0) unsettled at 0.68 eV; (0/−2) at 1.79 eV.", "At a charge of 0, it has 5 N at 1.80 to 2.14 Å, where Ta had 6 N at 1.95 to 2.25 Å (of which 1 N is now 2.65 Å away). At a charge of −2, it has 4 N at 1.88 to 2.23 Å, where Ta had 6 N at 1.95 to 2.25 Å (of which 2 N are now 2.49 Å away). At a charge of +3, with one unpaired electron and 75% of the atoms' spin on two N, it has 5 N at 1.80 to 1.92 Å, where Ta had 6 N at 1.95 to 2.25 Å (of which 1 N is now 2.60 Å away), and lies 0.5 Å off the site, and one N atom has moved 1.4 Å off its site, and two N have formed a bond of 1.33 Å. At a charge of +4, it has 4 N at 1.73 to 1.83 Å, where Ta had 6 N at 1.95 to 2.25 Å (of which 2 N are now 2.57 to 2.63 Å away), and lies 0.7 Å off the site, and one N atom has moved 1.7 Å off its site, and two N have formed a bond of 1.44 Å.", "The defect's own relaxation in HSE06 gained 0.03 eV at +4, 0.02 eV at +3, 0.02 eV at +2, 0.02 eV at +1, 0.01 eV at 0, 0.01 eV at −1 and 0.03 eV at −2.", "At a charge of +4 the defect can capture an electron from the conduction-band bottom, which frees 1.53 eV. Its luminescence isn't settled, since with the atoms held the charge of +3 didn't stay on the defect, so these numbers are only for information. Of that relaxation, 0.11 eV is the correction for the cell's size, mostly for the ions' polarisation beyond it. The motion and its forces are only those within the cell. An atom moves by 1.5 Å or more, even to the nearest copy of the final structure. The two states' parabolas cross 0.00 eV up, which is the classical barrier to capture without light. Any error in HSE06's gap passes into these energies.", "These further numbers aren't settled. By HSE06's own states, at +4, +3, +2, +1, 0, −1 and −2, (+3/0) lies 0.87 eV above the valence-band top, and (+2/+1) lies 0.20 eV inside the conduction band. The energy of so spread an electron depends on the cell. At its one k-point, the perfect crystal's lowest empty level lies 0.55 eV above the conduction-band bottom, and the electron gains up to 0.13 eV by exchange with itself.", "The search can miss holes that are trapped on separate anions, and the hybrid was given a further start for them only where its notes say so, on one choice of atoms. So a state with several holes may lie lower than any here, by some tenths of an eV or more, which would move or add levels on the valence band's side."], "on DD-RSH-CAM": ["Our DFT code then relaxed the perfect cell and seven of the defect's structures in DD-RSH-CAM, on the same lattice. The perfect cell's atoms moved by up to 0.01 Å, which gained 0.04 eV, and the defect's structures were given the same moves beforehand. The valence-band top and the gap of 2.31 eV are DD-RSH-CAM's by our DFT code for the crystal's own cell, whose atoms were relaxed likewise, but on a k-mesh and with its symmetry kept. That widened the gap by 0.01 eV. DD-RSH-CAM's share of exact exchange falls from 100% at short range to 11% at long range, which is the inverse of the crystal's electronic permittivity, and is half way between at 0.3 Å. Where a band edge is made of d levels whose shell isn't full, DD-RSH-CAM's gap can be far too wide: by 1 to 3 eV in the monoxides from MnO to NiO (Liu et al., 2020, J. Phys.: Condens. Matter 32, 015502). In our tests it is 0.7 eV too wide in TiO₂, whose shell is empty, and in LiCoO₂, whose cobalt has no moment, it is 6.5 eV where HSE06 gives 4.2.", "At each structure's end our DFT code searched for a lower electronic state, with the net spin free. The atoms were held in that search, so it can miss a state that is lower only once they have moved. For the states that count it found none more than 0.03 eV lower.", "With r²SCAN, VASP also relaxed the states that are stable or nearly so in a larger supercell, of 160 atoms whose images lie 12.9 Å apart, and corrected them likewise. That changed their energies by +0.10 eV at +4, −0.02 eV at +3, 0.00 eV at +2, +0.02 eV at +1, +0.01 eV at 0, +0.02 eV at −1 and +0.05 eV at −2. DD-RSH-CAM wasn't run in that cell, and its energies at those charges are given the same changes. Any other charge takes the change of the nearest one that was repeated.", "The charge of 0 may not be stable at all, since the state at a charge of +1 may lie lower. (0/−2) isn't settled, and came out 1.86 eV above the valence-band top and 0.45 eV below the conduction-band bottom. It takes more than one electron at once (negative U), and there the charge −1 lies 0.16 eV higher.", "Counting from the valence-band top, the study from r²SCAN's energies, in HSE06's gap of 2.3 eV, has (+4/0) unsettled at 0.68 eV; (0/−2) at 1.79 eV. That puts (0/−2) 0.48 eV below HSE06's conduction-band bottom.", "At a charge of 0, it has 5 N at 1.79 to 2.14 Å, where Ta had 6 N at 1.94 to 2.25 Å (of which 1 N is now 2.64 Å away). At a charge of −2, it has 4 N at 1.87 to 2.22 Å, where Ta had 6 N at 1.94 to 2.25 Å (of which 2 N are now 2.48 Å away). At a charge of +3, with one unpaired electron and 77% of the atoms' spin on two N, it has 5 N at 1.80 to 1.92 Å, where Ta had 6 N at 1.94 to 2.25 Å (of which 1 N is now 2.60 Å away), and lies 0.5 Å off the site, and one N atom has moved 1.4 Å off its site, and two N have formed a bond of 1.33 Å. At a charge of +4, it has 4 N at 1.73 to 1.83 Å, where Ta had 6 N at 1.94 to 2.25 Å (of which 2 N are now 2.57 to 2.63 Å away), and lies 0.7 Å off the site, and one N atom has moved 1.7 Å off its site, and two N have formed a bond of 1.44 Å.", "The defect's own relaxation in DD-RSH-CAM gained 0.04 eV at +4, 0.03 eV at +3, 0.02 eV at +2, 0.03 eV at +1, 0.01 eV at 0, 0.01 eV at −1 and 0.03 eV at −2.", "Its luminescence isn't settled, since with the atoms held the charge of +3 didn't stay on the defect, so these numbers are only for information. Of that relaxation, 0.11 eV is the correction for the cell's size, mostly for the ions' polarisation beyond it. The motion and its forces are only those within the cell. An atom moves by 1.5 Å or more, even to the nearest copy of the final structure. That makes the band 0.31 eV wide at half its height in the cold, and 0.68 eV at 300 K. The two states' parabolas cross 0.00 eV up, which is the classical barrier to capture without light. Any error in DD-RSH-CAM's gap passes into these energies.", "These further numbers aren't settled. By DD-RSH-CAM's own states, at +4, +3, +2, +1, 0, −1 and −2, (+3/0) lies 0.97 eV above the valence-band top, and (+2/+1) lies 0.14 eV inside the conduction band. The energy of so spread an electron depends on the cell. At its one k-point, the perfect crystal's lowest empty level lies 0.55 eV above the conduction-band bottom, and the electron gains up to 0.19 eV by exchange with itself.", "The search can miss holes that are trapped on separate anions, and the hybrid was given a further start for them only where its notes say so, on one choice of atoms. So a state with several holes may lie lower than any here, by some tenths of an eV or more, which would move or add levels on the valence band's side."]}, "run_times": ["HSE06 single point, with a search for lower states, in our DFT code, 2 runs (80 atoms): 618 to 1,561 s each on 8 vCPUs (AMD EPYC).", "HSE06 relaxation, with a search for lower states, in our DFT code, 8 runs (80 atoms): 414 to 1,952 s each on 8 vCPUs (AMD EPYC, Intel Xeon).", "HSE06 band edges of the host in our DFT code (16 atoms): 33 s on 16 vCPUs (AMD EPYC).", "HSE06 relaxation of the host's own cell in our DFT code (16 atoms): 104 s on 8 vCPUs (AMD EPYC).", "HSE06 band edges of the host in our DFT code (16 atoms): 78 s on 8 vCPUs (AMD EPYC).", "DD-RSH-CAM single point, with a search for lower states, in our DFT code, 2 runs (80 atoms): 937 to 2,057 s each on 8 vCPUs (AMD EPYC, Intel Xeon).", "DD-RSH-CAM relaxation, with a search for lower states, in our DFT code, 8 runs (80 atoms): 778 to 2,992 s each on 8 vCPUs (AMD EPYC, Intel Xeon).", "DD-RSH-CAM band edges of the host in our DFT code (16 atoms): 43 s on 16 vCPUs (AMD EPYC).", "DD-RSH-CAM relaxation of the host's own cell in our DFT code (16 atoms): 138 s on 8 vCPUs (AMD EPYC).", "DD-RSH-CAM band edges of the host in our DFT code (16 atoms): 245 s on 8 vCPUs (Intel Xeon).", "HSE06 single point of a reference in our DFT code, 2 runs (1 to 2 atoms): 34 to 65 s each on 8 vCPUs (AMD EPYC).", "r²SCAN single point, with a search for lower states, in our DFT code, 4 runs (80 atoms): 58 to 157 s each on 8 vCPUs (AMD EPYC, Intel Xeon).", "r²SCAN single point of a reference in our DFT code, 2 runs (1 to 2 atoms): 5 to 7 s each on 8 vCPUs (AMD EPYC).", "G₀W₀ of the host in our DFT code (16 atoms): 69 s on 16 vCPUs (Intel Xeon).", "G₀W₀ of a doped supercell in our DFT code, 2 runs (80 atoms): 283 to 301 s each on 16 vCPUs (Intel Xeon)."]}